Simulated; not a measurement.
{"material": "amorphous Si₅₁C₂₁N₁₅H₁₃ at 2.253 g/cm³", "family": "covalent amorphous films", "design": {"base": "Si", "second": "C", "second_percent": 21, "third": "N", "third_percent": 15, "fourth": "H", "fourth_percent": 13, "packing": 89}, "nominal_atomic_percent": {"C": 21.0, "H": 13.0, "N": 15.0, "Si": 51.0}, "method": "One cell of this glass, which learned potentials quenched from the melt and DFT then relaxed. One cell's values scatter about the glass's. Springs hindered gas molecules from forming while it was hot, and where there is Si they also hinder any O from bonding to C or H. The density is an input. So fast a quench leaves far more dangling bonds than a real film has, and the composition may really crystallise or unmix. VASP then calculated the cells in r²SCAN+rVV10 at one k-point, without spin. A cell counts as relaxed if no force is over 0.15 eV/Å. A learned potential proposes how the ions follow a strain or a field, and directions in which it slides are pinned. That can leave one cell's modulus a fifth too high. The moduli are Voigt's averages, an upper bound. Neighbours are counted within 0.4 Å of the sum of their covalent radii but not across four-membered rings, and their means are over the atoms other than hydrogen. The mean bond length averages each kind of bond's median, and leaves out bonds to hydrogen. The formation energy is from the elements' crystals and molecules, whose runs had their own cutoff and k-meshes, with no correction. The electrons' responses are plain r²SCAN's. The spectrum is of independent electrons on a finer mesh, with the empty bands raised by HSE06's shift. The index is at 633 nm, from ε∞ in a finite field, with that spectrum's dispersion. A defect's absorption can pull a cell's index below √ε∞.", "check_against_measurements": {"summary": "Against measurements on deposited films, at their measured densities, this method's mean error, and its root-mean-square error in a change, were: Young's modulus 15% high and 31% (9 cases, and 4 with no value); index 31% high and 76% (10 cases, and 7 with no value); dielectric constant κ 4% low and 23% (13 cases, and 1 with no value). Over amorphous materials of all sorts, they were 1% high and 2% for 50 bond lengths, and 1% high and 13% for 53 coordination numbers. The index did no better than predicting no change. No formation energy or thermal conductivity was compared.", "properties": {"Young's modulus": {"bar": "missed, with an error in a change of 31%, against a bar of 22% and 143% for predicting no change", "least_change_taken_as_resolved": "37%"}, "dielectric constant κ": {"bar": "missed, with an error in a change of 23%, against a bar of 15% and 40% for predicting no change", "least_change_taken_as_resolved": "27%"}, "mean bond length": {"bar": "missed, with an error in a change of 2.7% among films, against a bar of 2% and 22% for predicting no change", "least_change_taken_as_resolved": "4%"}, "mean coordination number": {"bar": "missed, with an error in a change of 13% (15% among films), against a bar of 10% and 69% for predicting no change", "least_change_taken_as_resolved": "17%"}}, "failed": {"refractive index": "an error in a change of 76%, against a bar of 3.5% and 18% for predicting no change"}}, "atoms_in_the_cell": {"C": 23, "H": 15, "N": 17, "Si": 57}, "density_g_per_cm3": 2.253, "youngs_modulus_gpa": 138.628, "mean_coordination": 3.763, "mean_bond_length_angstrom": 1.948, "formation_energy_ev_per_atom": -0.102, "pressure_gpa": -3.901, "static_dielectric_constant": 10.732, "refractive_index": 2.792, "bulk_modulus_gpa": 75.795, "shear_modulus_gpa": 57.995, "electronic_dielectric_constant": 7.205, "hse06_gap_between_levels_at_gamma_ev": 0.878, "failures": [], "structure_from_the_learned_potential": {"cubic_cell_side_angstrom": 11.623, "positions_angstrom": {"C": [[2.679, 0.02, 0.561], [10.731, 4.843, 0.842], [4.137, 4.414, 4.034], [7.004, 1.85, 0.354], [11.183, 11.512, 2.625], [3.602, 3.987, 7.324], [10.956, 2.83, 3.293], [3.956, 2.736, 1.452], [8.828, 11.012, 0.938], [10.325, 0.782, 5.597], [8.365, 1.021, 3.258], [2.661, 8.621, 11.257], [1.627, 3.083, 0.002], [0.097, 8.45, 4.099], [11.278, 3.967, 9.496], [0.195, 10.296, 6.562], [2.042, 1.279, 6.237], [6.474, 3.112, 8.668], [8.466, 4.384, 10.444], [10.918, 8.837, 11.412], [10.38, 8.071, 8.293], [1.327, 4.181, 5.189], [4.122, 2.013, 10.121]], "H": [[10.163, 4.138, 5.635], [5.927, 5.007, 6.108], [1.9, 0.768, 9.65], [8.49, 8.282, 1.081], [7.131, 11.231, 10.269], [5.353, 9.838, 8.089], [9.277, 7.355, 4.648], [7.8, 9.33, 8.104], [4.369, 10.312, 4.799], [5.221, 8.26, 10.534], [6.112, 10.912, 0.783], [6.472, 5.906, 9.359], [4.462, 9.674, 1.397], [1.413, 8.032, 7.473], [8.343, 6.311, 0.819]], "N": [[8.947, 1.687, 9.627], [0.945, 7.083, 1.546], [1.628, 4.464, 2.426], [11.061, 5.676, 3.658], [3.738, 6.425, 9.372], [2.501, 6.783, 3.81], [9.943, 10.634, 9.09], [6.312, 2.727, 3.343], [0.471, 6.758, 10.27], [5.554, 4.368, 11.282], [2.053, 9.533, 2.424], [11.458, 1.261, 8.245], [0.965, 9.854, 9.307], [11.141, 0.224, 10.913], [4.026, 1.403, 4.073], [10.033, 2.294, 0.526], [8.312, 3.763, 2.224]], "Si": [[8.536, 2.582, 11.041], [0.696, 2.766, 8.512], [7.183, 1.528, 4.663], [9.555, 4.396, 8.792], [10.604, 6.388, 7.404], [10.438, 9.759, 3.318], [8.033, 10.856, 2.729], [9.251, 9.552, 7.92], [2.65, 9.778, 9.72], [9.287, 5.707, 11.469], [3.041, 9.916, 1.026], [1.147, 9.682, 5.113], [0.295, 0.551, 6.714], [10.295, 0.671, 9.4], [0.666, 5.586, 8.986], [2.981, 5.067, 8.81], [4.57, 2.801, 3.207], [10.723, 7.0, 4.785], [11.224, 4.188, 4.611], [7.346, 4.361, 3.659], [11.211, 10.23, 10.269], [10.383, 0.437, 0.832], [3.908, 9.982, 7.737], [2.783, 4.177, 1.037], [10.237, 1.138, 3.755], [8.154, 2.544, 8.236], [8.64, 1.236, 6.373], [5.191, 2.677, 11.582], [4.021, 7.066, 4.716], [1.322, 10.99, 3.211], [2.515, 3.018, 9.993], [4.034, 7.368, 10.719], [11.488, 3.563, 11.315], [2.32, 1.208, 4.365], [10.065, 10.47, 5.774], [6.642, 4.525, 9.876], [0.396, 9.03, 7.903], [1.496, 7.957, 2.957], [7.237, 11.576, 0.08], [10.459, 7.44, 10.167], [3.497, 9.213, 5.55], [1.172, 2.661, 2.995], [2.366, 1.669, 1.169], [2.375, 5.034, 3.973], [0.961, 7.822, 11.559], [9.588, 9.275, 1.08], [5.08, 0.527, 5.127], [4.458, 4.938, 5.88], [3.113, 0.377, 10.456], [9.951, 3.506, 1.886], [7.486, 2.242, 2.127], [3.743, 0.661, 7.066], [4.609, 5.599, 0.568], [1.956, 3.237, 6.615], [5.277, 5.712, 3.073], [0.212, 5.623, 2.069], [4.757, 2.529, 8.335]]}}, "structure_relaxed_by_dft": {"cubic_cell_side_angstrom": 11.623, "positions_angstrom": {"C": [[2.943, 0.0, 0.616], [10.751, 4.843, 0.806], [4.134, 4.457, 4.001], [6.993, 1.898, 0.35], [11.156, 11.496, 2.598], [3.572, 3.997, 7.279], [10.927, 2.829, 3.271], [3.982, 2.749, 1.453], [8.862, 11.03, 0.862], [10.318, 0.768, 5.578], [8.327, 1.04, 3.205], [2.69, 8.638, 11.227], [1.596, 2.955, 0.029], [0.108, 8.454, 4.088], [11.281, 3.955, 9.492], [0.174, 10.272, 6.537], [2.052, 1.251, 6.268], [6.48, 3.133, 8.669], [8.478, 4.387, 10.415], [10.934, 8.837, 11.396], [10.402, 8.05, 8.294], [1.329, 4.053, 5.009], [4.153, 2.021, 10.12]], "H": [[10.181, 4.133, 5.674], [5.946, 4.957, 6.113], [1.921, 0.874, 9.926], [8.453, 8.339, 1.02], [6.469, 10.924, 10.844], [5.357, 9.88, 8.068], [9.289, 7.386, 4.66], [7.807, 9.276, 8.107], [4.242, 10.261, 4.704], [5.227, 8.261, 10.455], [6.485, 11.185, 1.651], [6.49, 5.943, 9.356], [4.501, 9.485, 1.489], [1.442, 8.021, 7.47], [8.395, 6.316, 0.812]], "N": [[8.898, 1.657, 9.617], [0.95, 7.105, 1.535], [1.632, 4.49, 2.357], [11.067, 5.686, 3.631], [3.727, 6.404, 9.326], [2.49, 6.801, 3.813], [9.944, 10.623, 9.054], [6.331, 2.787, 3.349], [0.501, 6.752, 10.262], [5.551, 4.398, 11.264], [2.037, 9.555, 2.405], [11.413, 1.268, 8.208], [0.972, 9.882, 9.276], [11.144, 0.222, 10.884], [4.013, 1.469, 4.104], [10.038, 2.3, 0.495], [8.323, 3.83, 2.181]], "Si": [[8.523, 2.592, 11.014], [0.632, 2.78, 8.431], [7.176, 1.579, 4.635], [9.544, 4.375, 8.748], [10.613, 6.356, 7.399], [10.432, 9.732, 3.319], [7.945, 10.893, 2.626], [9.256, 9.521, 7.892], [2.639, 9.791, 9.7], [9.309, 5.701, 11.444], [3.118, 9.86, 1.057], [1.135, 9.713, 5.082], [0.273, 0.526, 6.687], [10.261, 0.666, 9.377], [0.652, 5.546, 9.015], [2.939, 5.234, 8.543], [4.584, 2.856, 3.199], [10.733, 7.009, 4.751], [11.167, 4.188, 4.569], [7.386, 4.473, 3.629], [11.208, 10.227, 10.247], [10.399, 0.454, 0.812], [3.91, 9.998, 7.714], [2.759, 4.142, 0.975], [10.213, 1.133, 3.729], [8.152, 2.535, 8.187], [8.583, 1.147, 6.347], [5.193, 2.712, 11.591], [4.039, 7.089, 4.669], [1.323, 11.033, 3.176], [2.316, 2.442, 10.054], [4.05, 7.365, 10.685], [11.471, 3.514, 11.317], [2.309, 1.144, 4.39], [10.025, 10.466, 5.745], [6.653, 4.556, 9.87], [0.407, 9.021, 7.881], [1.492, 7.974, 2.95], [7.234, 0.026, 0.265], [10.486, 7.45, 10.151], [3.468, 9.226, 5.523], [1.183, 2.728, 3.192], [2.445, 1.598, 1.327], [2.382, 5.059, 3.898], [0.985, 7.83, 11.552], [9.595, 9.28, 1.072], [5.108, 0.733, 5.215], [4.485, 4.972, 5.839], [3.381, 0.284, 10.539], [9.955, 3.527, 1.858], [7.488, 2.319, 2.114], [3.733, 0.688, 7.102], [4.574, 5.596, 0.55], [1.954, 3.21, 6.539], [5.301, 5.731, 3.004], [0.224, 5.631, 2.032], [4.776, 2.554, 8.349]]}}, "run_times": ["melt and quenches on learned NEPs in LAMMPS, and an anneal on PET-MAD-S 1.6, 6 runs (108 to 112 atoms): 2,843 to 5,708 s each on 4 vCPUs (AMD EPYC, Intel Xeon).", "r²SCAN+rVV10 relaxation in VASP, 6 runs (108 to 112 atoms): 394 to 2,591 s each on 16 vCPUs (AMD EPYC, Intel Xeon).", "r²SCAN response to a field in VASP, 3 runs (108 to 112 atoms): 1,970 to 2,398 s each on 16 vCPUs (AMD EPYC).", "r²SCAN response to a field in VASP (again, by damped steps, as the Born charges had missed their sum rule) (108 atoms): 5,261 s on 16 vCPUs (AMD EPYC).", "r²SCAN+rVV10 force constants in VASP, 2 runs (108 to 112 atoms): 778 to 1,195 s each on 16 vCPUs (AMD EPYC).", "r²SCAN+rVV10 elastic constants in VASP, 6 runs (108 to 112 atoms): 825 to 1,753 s each on 16 vCPUs (AMD EPYC).", "HSE06 levels in VASP, 4 runs (108 to 112 atoms): 98 to 268 s each on 16 vCPUs (AMD EPYC, Intel Xeon).", "r²SCAN optical spectrum in VASP, 4 runs (108 to 112 atoms): 414 to 790 s each on 16 vCPUs (AMD EPYC).", "r²SCAN response to a field in VASP (again, by damped steps, as the Born charges had missed their sum rule), with no result: 11,331 s on 16 vCPUs (AMD EPYC).", "r²SCAN response to a field in VASP, with no result: 69 s on 16 vCPUs (AMD EPYC)."]}